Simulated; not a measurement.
{"material": "amorphous SiO₂/largely crystalline HfO₂ with an oxide layer of Te", "family": "dipole layers between amorphous silica and largely crystalline hafnia", "design": {"dopant": "Te", "codopant": null, "share": 50}, "added_cations_1e14_per_cm2": {"Te": 7.26}, "method": "Learned potentials made this structure. NEP89 quenched the two films, and PET-MAD relaxed them, and then, with every mass set to 25 u, melted the middle of the stack at 5000 K, held it at 3200 K for 4.5 ps, cooled it to 1400 K in 9 ps and then to 100 K, and relaxed it. r²SCAN at 500 eV (PAW, Γ point, dipole correction) then relaxed it for up to 12 steps, towards 0.12 eV/Å. Atoms tagged 0 stayed where the potentials put them, and those tagged 2 moved as one body. The undoped stacks' and crystalline oxides' values were calculated beforehand in the DFT code, with the same PAW files. A threshold shift is the vacuum step of a blank, which is the same stack with a layer of HfO₂, less this stack's.", "check_against_measurements": "This method missed its check: for six elements, differences between mean shifts were 0.32 V off, where 0.25 was allowed and predicting no change gives 0.44. That supports a large change's direction, and not its size. The other quantities are unchecked. No measured shift was compared for Te.", "limits": "There is no silicon channel, gate metal or fixed charge, and the layer was put at the interface by hand. The potentials have no explicit long-range electrostatics. PET-MAD's energies favour large dipoles more than r²SCAN's do, so it probably exaggerates differences between layers. The slab's free faces can set its gap. The melt's height is fixed by an assumed volume for each oxide, which the added thickness mostly repeats.", "note": "This is one small glass. Its step scatters from glass to glass by 0.6 to 1.2 V, depending on the layer, so only the mean of many is a prediction. A state's shares are as the DFT code divides it among the atoms, and another division would give other shares.", "zero_of_the_shifts": "The blank only adds HfO₂ to HfO₂, which should shift nothing, yet its vacuum step lies 0.26 ± 0.05 V from that of the stack with no layer, for an unknown cause. So the zero of these shifts is unsure by about that much, and those from the blank were mostly more negative than the measured ones.", "threshold_shift_of_all_cells_V": {"mean": -0.907, "standard_error": 0.072, "cells": 128, "mean_from_the_stack_with_no_layer": -0.642}, "r2SCAN": {"vacuum_step_hafnia_less_silica_eV": -0.668, "slab_gap_eV": 2.766, "highest_filled_state_shares": {"O": 0.83, "Si": 0.0, "Hf": 0.04, "Te": 0.13}, "lowest_empty_state_shares": {"O": 0.43, "Si": 0.0, "Hf": 0.05, "Te": 0.52}, "threshold_shift_V": -0.882, "largest_force_left_eV_per_angstrom": 0.169, "dopants": {"Te": {"effective_coordination_number": 3.33, "oxygen_bond_angstrom": 1.93, "share_of_its_oxygens_on_Si": 0.24, "share_of_its_oxygens_on_Hf": 0.68}}, "Si_O_Si_bridges": 40, "oxygens_on_one_Si": 16, "O_O_bonds": 0}, "structure_from_the_learned_potentials": {"cell_angstrom": [10.5, 10.5, 30.0], "elements": "O O Si O O O O O O O Si O O O Si Si O O Si Si O O Si Si O O Si O Si Si O Si Si Si Si Si O Si Si O Si O Si O O O O O Si O O O O O O Si O O O O O O O Si O O Si O O O O O Hf O O Hf O O O O O Hf Hf Hf O Hf O O O O Hf O O O Hf O O Hf Hf O O O O O O O Hf O O O Hf Hf Hf O O O O O O O O Hf O O O Hf Hf Hf O Hf O Hf O O Hf O O O O Hf Hf Hf O O O O O Te Te O O Te O O O Te O Te Te O Te Te O O O O O O", "tags": "010111010010110100001001011111000111000000000101000011110111110111111000211212212211112222212211112211211212211121122121221121121222211211221221111111111111111111111111", "positions_angstrom": [[8.918, 8.432, 8.324], [5.882, 0.662, 11.145], [9.775, 1.052, 7.09], [6.755, 9.14, 9.627], [8.818, 8.752, 11.105], [1.872, 7.843, 21.005], [4.837, 8.443, 7.922], [6.632, 8.84, 12.828], [6.283, 1.078, 8.538], [0.777, 1.049, 6.503], [3.675, 7.239, 11.165], [5.702, 6.305, 5.493], [1.152, 10.108, 10.42], [4.728, 6.885, 9.955], [7.134, 6.383, 6.366], [1.894, 9.607, 11.791], [3.78, 4.45, 5.238], [2.109, 9.531, 5.378], [1.842, 8.138, 6.219], [5.511, 2.351, 7.892], [3.542, 7.7, 15.226], [2.535, 3.349, 7.192], [4.111, 5.93, 5.889], [9.052, 5.312, 9.903], [6.579, 3.515, 7.669], [1.784, 0.504, 18.396], [0.532, 1.074, 9.928], [2.234, 6.632, 10.798], [8.226, 9.006, 12.597], [8.12, 8.242, 9.709], [4.159, 5.885, 7.513], [8.142, 3.76, 7.391], [2.794, 3.078, 8.761], [10.294, 4.743, 12.45], [1.483, 5.303, 10.316], [0.102, 7.662, 13.686], [8.94, 2.442, 6.791], [2.239, 0.499, 6.076], [9.228, 8.556, 6.733], [8.087, 7.658, 5.964], [5.133, 6.892, 8.356], [8.111, 5.044, 6.366], [3.501, 2.99, 5.928], [4.367, 2.756, 8.961], [4.866, 2.257, 6.418], [0.06, 6.202, 13.052], [2.849, 6.98, 5.57], [4.26, 6.632, 12.556], [3.508, 9.333, 8.251], [3.264, 0.193, 7.357], [6.653, 6.576, 7.908], [2.259, 8.384, 7.788], [9.023, 4.741, 11.425], [0.101, 5.734, 9.568], [1.112, 4.378, 11.59], [1.012, 9.62, 17.912], [0.204, 7.961, 6.276], [2.525, 4.502, 9.436], [0.132, 6.902, 19.518], [7.337, 1.913, 19.571], [3.253, 8.779, 11.461], [10.271, 1.671, 11.227], [8.663, 4.085, 8.902], [5.787, 10.478, 9.688], [4.189, 10.095, 9.534], [8.09, 6.618, 9.941], [8.705, 1.386, 20.293], [1.783, 1.983, 9.407], [9.979, 3.676, 13.578], [9.102, 10.183, 6.481], [2.8, 1.732, 5.145], [9.939, 0.973, 8.71], [10.371, 8.006, 24.428], [8.711, 7.799, 20.867], [4.442, 5.045, 14.683], [6.87, 2.758, 24.431], [10.304, 9.414, 18.933], [1.624, 4.052, 24.802], [3.371, 1.283, 23.041], [4.577, 5.953, 17.094], [10.369, 9.258, 22.845], [3.371, 2.757, 24.428], [7.705, 8.557, 17.226], [0.087, 8.644, 20.786], [1.175, 10.466, 21.182], [8.756, 6.135, 19.43], [8.621, 1.612, 24.855], [3.371, 6.534, 23.043], [6.872, 6.533, 23.042], [8.619, 9.301, 24.803], [8.621, 5.421, 23.33], [8.573, 10.457, 21.095], [10.372, 6.536, 23.039], [1.62, 1.61, 24.853], [3.62, 3.62, 20.784], [1.807, 5.781, 17.497], [3.158, 2.282, 14.648], [10.464, 3.541, 20.66], [3.371, 8.007, 24.43], [5.12, 1.611, 24.854], [1.655, 4.969, 21.079], [6.748, 7.364, 19.316], [10.37, 1.284, 23.042], [8.6, 5.096, 21.219], [6.98, 4.731, 19.098], [5.121, 6.861, 24.855], [6.161, 0.347, 13.037], [6.87, 9.256, 22.846], [10.37, 4.008, 22.848], [9.072, 8.186, 13.702], [5.307, 5.877, 19.191], [7.102, 8.981, 20.561], [6.872, 8.006, 24.43], [4.028, 1.997, 19.071], [4.386, 9.991, 17.909], [5.116, 4.052, 24.803], [8.617, 4.053, 24.805], [3.518, 4.8, 19.193], [6.871, 1.284, 23.043], [5.196, 5.263, 21.132], [8.623, 6.86, 24.855], [5.121, 0.171, 23.33], [0.561, 7.43, 15.258], [7.445, 9.79, 18.741], [3.37, 4.007, 22.845], [2.064, 6.45, 19.667], [6.976, 3.614, 20.823], [1.619, 0.171, 23.327], [8.303, 0.102, 12.932], [5.12, 5.421, 23.33], [5.12, 9.301, 24.803], [8.619, 0.172, 23.33], [6.87, 4.006, 22.847], [9.946, 4.496, 19.06], [4.023, 8.159, 17.305], [1.619, 9.302, 24.801], [2.036, 8.396, 17.774], [1.946, 2.418, 20.591], [3.371, 9.256, 22.845], [10.371, 2.757, 24.431], [9.442, 1.844, 12.976], [1.62, 5.422, 23.33], [1.619, 6.861, 24.855], [10.069, 1.778, 19.584], [5.542, 10.386, 20.414], [10.411, 0.99, 14.501], [5.266, 2.674, 21.213], [3.396, 4.61, 16.294], [9.661, 0.891, 16.248], [8.828, 6.939, 17.439], [8.705, 2.575, 21.444], [2.841, 0.504, 14.475], [3.963, 7.414, 19.188], [1.006, 8.671, 12.817], [4.453, 10.194, 13.818], [5.575, 0.825, 18.688], [5.963, 8.138, 16.507], [6.888, 3.111, 14.616], [4.97, 6.922, 14.318], [0.494, 9.972, 16.426], [0.375, 5.776, 16.232], [2.618, 0.64, 20.093], [2.186, 0.479, 12.623], [7.414, 2.458, 12.894], [1.824, 4.993, 15.157], [5.911, 1.552, 14.795], [8.423, 2.517, 15.486], [8.337, 10.061, 16.008]]}, "structure_after_r2SCAN": {"cell_angstrom": [10.5, 10.5, 30.0], "elements": "O O Si O O O O O O O Si O O O Si Si O O Si Si O O Si Si O O Si O Si Si O Si Si Si Si Si O Si Si O Si O Si O O O O O Si O O O O O O Si O O O O O O O Si O O Si O O O O O Hf O O Hf O O O O O Hf Hf Hf O Hf O O O O Hf O O O Hf O O Hf Hf O O O O O O O Hf O O O Hf Hf Hf O O O O O O O O Hf O O O Hf Hf Hf O Hf O Hf O O Hf O O O O Hf Hf Hf O O O O O Te Te O O Te O O O Te O Te Te O Te Te O O O O O O", "tags": "010111010010110100001001011111000111000000000101000011110111110111111000211212212211112222212211112211211212211121122121221121121222211211221221111111111111111111111111", "positions_angstrom": [[8.918, 8.432, 8.324], [6.015, 0.66, 11.127], [9.775, 1.052, 7.09], [6.762, 9.117, 9.624], [8.869, 8.742, 11.08], [2.676, 7.505, 20.68], [4.837, 8.443, 7.922], [6.744, 8.829, 12.837], [6.283, 1.078, 8.538], [0.777, 1.049, 6.503], [3.708, 7.194, 11.149], [5.702, 6.305, 5.493], [1.189, 10.093, 10.368], [4.737, 6.859, 9.928], [7.134, 6.383, 6.366], [1.939, 9.593, 11.741], [3.78, 4.45, 5.238], [2.109, 9.531, 5.378], [1.842, 8.138, 6.219], [5.511, 2.351, 7.892], [4.341, 7.603, 14.98], [2.535, 3.349, 7.192], [4.111, 5.93, 5.889], [9.053, 5.306, 9.915], [6.579, 3.515, 7.669], [2.562, 0.153, 18.205], [0.538, 1.065, 9.933], [2.265, 6.55, 10.879], [8.349, 8.946, 12.603], [8.131, 8.233, 9.71], [4.159, 5.885, 7.513], [8.142, 3.76, 7.391], [2.794, 3.078, 8.761], [10.32, 4.676, 12.411], [1.49, 5.267, 10.317], [0.232, 7.576, 13.624], [8.94, 2.442, 6.791], [2.239, 0.499, 6.076], [9.228, 8.556, 6.733], [8.087, 7.658, 5.964], [5.133, 6.892, 8.356], [8.111, 5.044, 6.366], [3.501, 2.99, 5.928], [4.367, 2.756, 8.961], [4.866, 2.257, 6.418], [0.203, 6.128, 12.962], [2.849, 6.98, 5.57], [4.445, 6.578, 12.447], [3.508, 9.333, 8.251], [3.264, 0.193, 7.357], [6.653, 6.576, 7.908], [2.259, 8.384, 7.788], [9.013, 4.737, 11.437], [0.104, 5.742, 9.595], [1.092, 4.252, 11.51], [1.755, 9.323, 17.661], [0.204, 7.961, 6.276], [2.53, 4.519, 9.394], [0.852, 6.504, 19.388], [8.164, 1.548, 19.332], [3.28, 8.73, 11.426], [10.289, 1.62, 11.259], [8.663, 4.085, 8.902], [5.813, 10.47, 9.685], [4.209, 10.1, 9.534], [8.089, 6.612, 9.947], [9.501, 1.0, 20.081], [1.773, 1.995, 9.405], [10.024, 3.644, 13.578], [9.102, 10.183, 6.481], [2.8, 1.732, 5.145], [9.939, 0.973, 8.71], [11.162, 7.601, 24.197], [9.454, 7.423, 20.68], [5.029, 4.82, 14.348], [7.662, 2.353, 24.199], [11.06, 9.006, 18.675], [2.415, 3.646, 24.571], [4.162, 0.878, 22.809], [5.102, 5.636, 16.788], [11.16, 8.853, 22.613], [4.162, 2.352, 24.197], [8.437, 8.111, 17.114], [0.858, 8.258, 20.561], [1.928, 10.081, 20.948], [9.506, 5.725, 19.296], [9.412, 1.208, 24.623], [4.162, 6.129, 22.811], [7.663, 6.128, 22.811], [9.41, 8.896, 24.571], [9.412, 5.016, 23.098], [9.348, 10.064, 20.861], [11.163, 6.13, 22.807], [2.411, 1.206, 24.621], [4.4, 3.231, 20.538], [2.225, 5.475, 17.337], [3.429, 2.451, 14.207], [11.292, 3.101, 20.462], [4.162, 7.602, 24.198], [5.912, 1.206, 24.623], [2.45, 4.581, 20.852], [7.589, 6.976, 19.003], [11.162, 0.879, 22.81], [9.306, 4.722, 21.02], [7.723, 4.353, 18.821], [5.913, 6.456, 24.623], [6.312, 0.361, 13.02], [7.661, 8.852, 22.614], [11.161, 3.603, 22.617], [9.17, 8.034, 13.649], [6.024, 5.483, 18.89], [7.865, 8.587, 20.367], [7.663, 7.601, 24.198], [4.751, 1.594, 18.914], [5.186, 9.632, 17.753], [5.908, 3.647, 24.572], [9.409, 3.648, 24.573], [4.268, 4.407, 18.936], [7.662, 0.879, 22.811], [5.972, 4.89, 20.843], [9.414, 6.456, 24.623], [5.912, -0.234, 23.098], [0.764, 7.332, 15.159], [8.169, 9.43, 18.556], [4.162, 3.602, 22.613], [2.795, 6.036, 19.411], [7.761, 3.236, 20.574], [2.411, -0.234, 23.096], [8.475, 0.025, 12.981], [5.912, 5.016, 23.099], [5.911, 8.896, 24.571], [9.411, -0.233, 23.098], [7.662, 3.601, 22.615], [10.68, 4.073, 18.918], [4.763, 7.843, 17.055], [2.41, 8.897, 24.569], [2.777, 8.123, 17.386], [2.733, 2.003, 20.431], [4.162, 8.851, 22.614], [11.162, 2.352, 24.199], [9.598, 1.748, 13.094], [2.411, 5.016, 23.099], [2.411, 6.456, 24.623], [10.876, 1.359, 19.375], [6.322, 10.029, 20.259], [10.807, 0.888, 14.448], [6.066, 2.304, 20.952], [3.855, 4.424, 15.87], [10.186, 0.598, 16.235], [9.721, 6.483, 17.21], [9.499, 2.186, 21.231], [3.021, 0.681, 14.301], [4.722, 7.037, 18.927], [1.041, 8.665, 12.756], [4.535, 10.308, 13.586], [6.332, 0.457, 18.535], [6.749, 7.705, 16.343], [7.146, 2.814, 14.915], [5.554, 6.682, 13.958], [1.15, 9.841, 16.248], [0.797, 5.607, 16.071], [3.388, 0.228, 19.895], [2.241, 0.484, 12.531], [7.471, 2.379, 13.081], [2.456, 5.26, 14.884], [6.115, 1.294, 15.014], [8.769, 2.009, 15.329], [9.004, 9.682, 15.947]]}, "run_times": ["melt and quench of 2 cells with the learned potential PET-MAD, 64 runs (168 atoms): 2,813 to 6,024 s each on 4 vCPUs (AMD EPYC, Intel Xeon).", "r²SCAN relaxation, 128 runs (168 atoms): 122 to 810 s each on 16 vCPUs (AMD EPYC, Intel Xeon).", "HSE06 single point, 4 runs (168 atoms): 427 to 714 s each on 16 vCPUs (AMD EPYC, Intel Xeon)."]}